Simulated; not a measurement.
{"material": "amorphous SiO₂/largely crystalline HfO₂ with an oxide layer of 50% Ba and 50% Bi", "family": "dipole layers between amorphous silica and largely crystalline hafnia", "design": {"dopant": "Ba", "codopant": "Bi", "share": 50}, "added_cations_1e14_per_cm2": {"Ba": 3.63, "Bi": 3.63}, "method": "Learned potentials made this structure. NEP89 quenched the two films, and PET-MAD relaxed them, and then, with every mass set to 25 u, melted the middle of the stack at 5000 K, held it at 3200 K for 4.5 ps, cooled it to 1400 K in 9 ps and then to 100 K, and relaxed it. r²SCAN at 500 eV (PAW, Γ point, dipole correction) then relaxed it for up to 12 steps, towards 0.12 eV/Å. Atoms tagged 0 stayed where the potentials put them, and those tagged 2 moved as one body. The undoped stacks' and crystalline oxides' values were calculated beforehand in the DFT code, with the same PAW files. A threshold shift is the vacuum step of a blank, which is the same stack with a layer of HfO₂, less this stack's.", "check_against_measurements": "This method missed its check: for six elements, differences between mean shifts were 0.32 V off, where 0.25 was allowed and predicting no change gives 0.44. That supports a large change's direction, and not its size. The other quantities are unchecked. No measured shift was compared for Ba. No measured shift was compared for Bi.", "limits": "There is no silicon channel, gate metal or fixed charge, and the layer was put at the interface by hand. The potentials have no explicit long-range electrostatics. PET-MAD's energies favour large dipoles more than r²SCAN's do, so it probably exaggerates differences between layers. The slab's free faces can set its gap. The melt's height is fixed by an assumed volume for each oxide, which the added thickness mostly repeats.", "note": "This is one small glass. Its step scatters from glass to glass by 0.6 to 1.2 V, depending on the layer, so only the mean of many is a prediction. A state's shares are as the DFT code divides it among the atoms, and another division would give other shares.", "zero_of_the_shifts": "The blank only adds HfO₂ to HfO₂, which should shift nothing, yet its vacuum step lies 0.26 ± 0.05 V from that of the stack with no layer, for an unknown cause. So the zero of these shifts is unsure by about that much, and those from the blank were mostly more negative than the measured ones.", "threshold_shift_of_all_cells_V": {"mean": -1.156, "standard_error": 0.077, "cells": 127, "mean_from_the_stack_with_no_layer": -0.893}, "r2SCAN": {"vacuum_step_hafnia_less_silica_eV": 0.42, "slab_gap_eV": 3.133, "highest_filled_state_shares": {"O": 0.93, "Si": 0.0, "Hf": 0.04, "Bi": 0.02, "Ba": 0.0}, "lowest_empty_state_shares": {"O": 0.42, "Si": 0.03, "Hf": 0.01, "Bi": 0.52, "Ba": 0.03}, "threshold_shift_V": -1.388, "largest_force_left_eV_per_angstrom": 0.103, "dopants": {"Ba": {"effective_coordination_number": 4.94, "oxygen_bond_angstrom": 2.655, "share_of_its_oxygens_on_Si": 0.63, "share_of_its_oxygens_on_Hf": 0.47}, "Bi": {"effective_coordination_number": 3.87, "oxygen_bond_angstrom": 2.172, "share_of_its_oxygens_on_Si": 0.33, "share_of_its_oxygens_on_Hf": 0.6}}, "Si_O_Si_bridges": 42, "oxygens_on_one_Si": 12, "O_O_bonds": 0}, "structure_from_the_learned_potentials": {"cell_angstrom": [10.5, 10.5, 30.0], "elements": "O O O Si O O Si O O Si Si Si O O Si Si O Si O Si O Si Si Si O O Si O Si O O O Si Si O O Si O O Si O O Si O O O O O O O O O O Si O Si Si O O Si O O O O O O O O Si O O O O Hf Hf O O O O O O O O Hf Hf O O Hf O O O Hf O O O O Hf Hf O O O O Hf O Hf O O O Hf O Hf Hf O O O O O Hf Hf Hf O O O Hf Hf O O Hf O Hf O O O Hf O Hf O O O O Hf O Hf O Bi O O Ba O Bi O Bi Ba O Ba Ba Bi O O O O O", "tags": "011011110011110001000010000011011101011110111101000011001110011110001010212112212221211212111111112222111222212212111221122122111222221121122211111111111111111111", "positions_angstrom": [[9.99, 1.163, 5.483], [7.291, 0.783, 11.31], [3.353, 2.364, 13.887], [6.334, 0.602, 7.273], [10.4, 8.282, 9.445], [8.044, 0.44, 15.306], [7.627, 2.039, 15.254], [0.977, 9.637, 11.464], [8.33, 4.993, 7.975], [7.31, 4.896, 9.239], [0.077, 1.537, 9.305], [4.461, 8.293, 10.058], [8.115, 8.931, 10.526], [0.079, 2.742, 10.391], [10.016, 8.405, 7.863], [2.273, 7.023, 7.093], [2.165, 5.665, 6.195], [7.059, 7.691, 10.992], [5.89, 4.426, 8.559], [10.462, 2.546, 6.272], [2.137, 4.033, 8.264], [7.879, 7.685, 6.049], [2.85, 6.21, 11.517], [8.198, 4.75, 6.358], [9.816, 9.944, 7.363], [5.176, 10.099, 6.721], [4.969, 8.501, 6.943], [7.59, 0.715, 6.254], [6.424, 1.534, 12.453], [7.071, 6.377, 9.975], [8.616, 7.689, 7.487], [2.765, 5.623, 13.017], [9.898, 4.206, 10.581], [0.367, 8.141, 11.02], [2.608, 6.528, 8.618], [5.21, 2.49, 11.884], [9.007, 10.452, 6.038], [1.667, 7.183, 11.083], [2.601, 4.835, 10.647], [7.865, 10.457, 10.0], [2.944, 0.922, 11.747], [3.49, 7.952, 6.498], [8.818, 6.648, 17.035], [9.895, 7.646, 12.15], [9.3, 0.63, 9.71], [5.314, 0.509, 13.177], [8.546, 9.016, 5.286], [8.256, 4.087, 10.318], [6.987, 0.029, 8.638], [0.841, 7.789, 7.142], [8.214, 6.169, 5.516], [1.482, 3.083, 5.911], [4.154, 6.917, 10.902], [4.085, 1.551, 12.727], [6.249, 7.796, 6.205], [5.566, 3.624, 7.16], [1.821, 5.218, 9.273], [7.67, 3.932, 19.141], [1.487, 0.752, 9.501], [2.477, 4.132, 6.679], [10.492, 2.224, 7.855], [7.4, 2.231, 13.546], [5.771, 8.719, 10.872], [3.275, 9.387, 10.126], [7.215, 7.278, 12.525], [5.664, 2.043, 7.473], [4.088, 3.887, 6.532], [4.992, 8.235, 8.532], [2.185, 10.423, 10.712], [6.736, 4.058, 6.112], [0.21, 5.232, 9.572], [9.41, 3.754, 5.928], [3.582, 0.476, 22.7], [9.109, 0.502, 20.589], [2.17, 5.733, 23.185], [7.292, 6.082, 17.364], [2.388, 9.249, 20.923], [8.791, 2.234, 24.665], [8.793, 9.23, 24.666], [4.969, 5.739, 20.746], [1.055, 0.483, 22.9], [6.306, 3.984, 22.9], [0.733, 9.234, 24.712], [6.401, 2.264, 19.468], [10.086, 0.482, 24.292], [10.173, 4.565, 12.117], [6.638, 9.39, 17.407], [2.171, 9.233, 23.186], [4.997, 2.298, 20.924], [8.792, 5.734, 24.667], [10.242, 5.72, 20.652], [9.081, 3.96, 20.563], [7.695, 2.214, 21.068], [2.446, 3.95, 19.143], [7.693, 5.656, 21.041], [2.434, 5.701, 21.034], [3.761, 7.428, 20.5], [6.333, 9.274, 19.445], [8.834, 7.477, 22.708], [3.541, 9.231, 24.658], [8.834, 0.478, 22.709], [0.732, 2.234, 24.713], [1.19, 2.204, 19.263], [4.861, 9.194, 20.826], [1.212, 5.615, 19.195], [6.307, 0.485, 22.9], [3.581, 3.98, 22.702], [1.053, 3.983, 22.897], [4.834, 7.483, 24.287], [2.364, 7.253, 18.999], [7.422, 9.234, 23.193], [2.169, 2.234, 23.185], [7.672, 9.392, 21.086], [5.98, 2.233, 24.714], [10.143, 9.088, 20.488], [8.628, 7.968, 16.02], [5.186, 3.923, 18.923], [4.834, 0.482, 24.286], [10.086, 3.982, 24.291], [10.495, 3.755, 16.647], [2.448, 2.214, 21.045], [1.056, 7.482, 22.899], [6.307, 7.484, 22.902], [3.836, 4.001, 20.605], [4.834, 3.983, 24.286], [5.981, 5.732, 24.714], [9.815, 6.94, 18.347], [6.481, 5.713, 19.315], [5.115, 7.49, 18.878], [7.421, 2.234, 23.192], [3.539, 2.231, 24.656], [3.541, 5.734, 24.657], [0.734, 5.732, 24.712], [10.086, 7.482, 24.291], [2.571, 0.65, 19.007], [9.054, 7.408, 20.597], [3.583, 7.479, 22.701], [7.765, 0.594, 19.069], [7.525, 7.565, 19.406], [8.831, 3.981, 22.709], [7.422, 5.734, 23.194], [5.981, 9.235, 24.713], [3.82, 0.529, 20.596], [1.363, 5.284, 17.172], [1.714, 3.66, 12.92], [10.316, 3.888, 18.75], [1.147, 4.262, 14.838], [8.632, 9.305, 13.358], [8.99, 2.887, 15.553], [1.263, 9.342, 19.022], [9.478, 5.544, 16.048], [8.58, 9.961, 17.11], [5.506, 7.525, 16.231], [3.796, 5.716, 15.801], [3.86, 3.198, 16.58], [8.388, 5.237, 13.7], [1.905, 6.251, 15.398], [1.264, 2.353, 17.16], [5.247, 0.584, 19.113], [6.362, 2.444, 16.104], [10.234, 2.293, 20.806], [10.405, 0.622, 18.977]]}, "structure_after_r2SCAN": {"cell_angstrom": [10.5, 10.5, 30.0], "elements": "O O O Si O O Si O O Si Si Si O O Si Si O Si O Si O Si Si Si O O Si O Si O O O Si Si O O Si O O Si O O Si O O O O O O O O O O Si O Si Si O O Si O O O O O O O O Si O O O O Hf Hf O O O O O O O O Hf Hf O O Hf O O O Hf O O O O Hf Hf O O O O Hf O Hf O O O Hf O Hf Hf O O O O O Hf Hf Hf O O O Hf Hf O O Hf O Hf O O O Hf O Hf O O O O Hf O Hf O Bi O O Ba O Bi O Bi Ba O Ba Ba Bi O O O O O", "tags": "011011110011110001000010000011011101011110111101000011001110011110001010212112212221211212111111112222111222212212111221122122111222221121122211111111111111111111", "positions_angstrom": [[9.99, 1.163, 5.483], [7.302, 0.82, 11.284], [3.387, 2.528, 13.777], [6.334, 0.602, 7.273], [10.408, 8.292, 9.432], [8.034, 0.75, 15.132], [7.604, 2.335, 15.072], [0.986, 9.633, 11.454], [8.33, 4.993, 7.975], [7.31, 4.896, 9.239], [0.082, 1.556, 9.315], [4.462, 8.329, 10.051], [8.117, 8.946, 10.481], [0.072, 2.764, 10.39], [10.016, 8.405, 7.863], [2.273, 7.023, 7.093], [2.165, 5.665, 6.195], [7.055, 7.737, 10.975], [5.89, 4.426, 8.559], [10.462, 2.546, 6.272], [2.137, 4.033, 8.264], [7.879, 7.685, 6.049], [2.865, 6.23, 11.478], [8.198, 4.75, 6.358], [9.816, 9.944, 7.363], [5.176, 10.099, 6.721], [4.969, 8.501, 6.943], [7.59, 0.715, 6.254], [6.421, 1.66, 12.355], [7.08, 6.386, 9.983], [8.616, 7.689, 7.487], [2.799, 5.658, 12.973], [9.881, 4.225, 10.565], [0.366, 8.144, 11.007], [2.608, 6.528, 8.618], [5.177, 2.52, 11.701], [9.007, 10.452, 6.038], [1.663, 7.182, 11.05], [2.605, 4.847, 10.624], [7.872, 10.476, 9.994], [2.942, 0.91, 11.762], [3.49, 7.952, 6.498], [8.78, 7.003, 16.834], [9.874, 7.657, 12.117], [9.31, 0.641, 9.696], [5.343, 0.664, 13.164], [8.546, 9.016, 5.286], [8.245, 4.071, 10.297], [6.987, 0.029, 8.638], [0.841, 7.789, 7.142], [8.214, 6.169, 5.516], [1.482, 3.083, 5.911], [4.164, 6.951, 10.878], [4.093, 1.649, 12.652], [6.249, 7.796, 6.205], [5.566, 3.624, 7.16], [1.808, 5.222, 9.266], [7.623, 4.351, 18.94], [1.491, 0.778, 9.506], [2.477, 4.132, 6.679], [10.492, 2.224, 7.855], [7.374, 2.494, 13.362], [5.769, 8.776, 10.847], [3.267, 9.41, 10.089], [7.168, 7.389, 12.52], [5.664, 2.043, 7.473], [4.088, 3.887, 6.532], [4.992, 8.235, 8.532], [2.187, 10.437, 10.709], [6.736, 4.058, 6.112], [0.196, 5.236, 9.534], [9.41, 3.754, 5.928], [3.516, 0.9, 22.49], [9.053, 0.925, 20.39], [2.104, 6.157, 22.975], [7.247, 6.459, 17.142], [2.316, 9.682, 20.697], [8.725, 2.658, 24.455], [8.726, 9.654, 24.456], [4.916, 6.161, 20.529], [0.989, 0.907, 22.69], [6.24, 4.408, 22.69], [0.667, 9.658, 24.502], [6.355, 2.679, 19.268], [10.02, 0.906, 24.082], [10.151, 4.635, 12.078], [6.585, 9.799, 17.206], [2.105, 9.657, 22.976], [4.946, 2.721, 20.713], [8.726, 6.158, 24.457], [10.188, 6.139, 20.466], [9.026, 4.381, 20.375], [7.643, 2.623, 20.854], [2.396, 4.365, 18.938], [7.634, 6.082, 20.825], [2.376, 6.12, 20.818], [3.7, 7.841, 20.293], [6.257, 9.659, 19.244], [8.768, 7.901, 22.498], [3.475, 9.655, 24.448], [8.768, 0.902, 22.499], [0.666, 2.658, 24.503], [1.143, 2.622, 19.098], [4.79, 9.602, 20.621], [1.153, 6.033, 19.008], [6.241, 0.909, 22.69], [3.515, 4.404, 22.492], [0.987, 4.407, 22.687], [4.768, 7.907, 24.077], [2.288, 7.678, 18.797], [7.356, 9.658, 22.983], [2.103, 2.658, 22.975], [7.607, 9.819, 20.858], [5.914, 2.657, 24.503], [10.079, 9.495, 20.244], [8.601, 8.334, 15.844], [5.135, 4.336, 18.712], [4.768, 0.906, 24.076], [10.02, 4.406, 24.081], [10.437, 4.112, 16.501], [2.397, 2.634, 20.838], [0.99, 7.906, 22.689], [6.241, 7.908, 22.692], [3.784, 4.422, 20.402], [4.768, 4.407, 24.076], [5.915, 6.156, 24.504], [9.77, 7.289, 18.137], [6.428, 6.118, 19.11], [5.055, 7.91, 18.668], [7.355, 2.658, 22.982], [3.473, 2.655, 24.446], [3.475, 6.158, 24.447], [0.668, 6.156, 24.502], [10.02, 7.906, 24.081], [2.534, 1.078, 18.799], [8.99, 7.817, 20.395], [3.517, 7.903, 22.49], [7.744, 1.036, 18.827], [7.484, 7.974, 19.171], [8.765, 4.405, 22.499], [7.355, 6.158, 22.984], [5.915, 9.659, 24.503], [3.775, 0.951, 20.394], [1.314, 5.669, 16.978], [1.665, 3.751, 12.91], [10.267, 4.293, 18.57], [1.133, 4.535, 14.738], [8.672, 9.369, 13.384], [8.957, 3.203, 15.371], [1.219, 9.767, 18.806], [9.434, 5.896, 15.84], [8.541, 10.339, 16.991], [5.5, 7.927, 16.002], [3.8, 6.075, 15.661], [3.827, 3.53, 16.457], [8.282, 5.345, 13.62], [1.909, 6.553, 15.204], [1.217, 2.728, 16.979], [5.211, 0.991, 18.92], [6.329, 2.788, 15.877], [10.182, 2.717, 20.63], [10.368, 1.044, 18.8]]}, "run_times": ["melt and quench of 2 cells with the learned potential PET-MAD, 64 runs (162 atoms): 2,281 to 5,493 s each on 4 vCPUs (AMD EPYC, Intel Xeon).", "r²SCAN relaxation, 128 runs (162 atoms): 98 to 1,058 s each on 16 vCPUs (AMD EPYC, Intel Xeon).", "HSE06 single point, 4 runs (162 atoms): 398 to 1,083 s each on 16 vCPUs (AMD EPYC, Intel Xeon)."]}